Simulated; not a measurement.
{"formula": "C8H40N4O16P4", "space_group": "P2_1/c", "property": "surface energy and band edges", "of": {"face": "(0 1 0)", "termination": "H, with H at 0.13 Å, CH (out of CH3) at 0.61 Å, O (out of PO) at 0.94 Å, H (out of H2N) at 1.14 Å, O at 1.70 Å, HN (out of H2N) at 1.94 Å, P (out of PO) at 2.18 Å, 2 H (out of CH3) at 2.38 Å, CHO at 2.78 Å and O at 3.25 Å beneath it as cut"}, "method": {"name": "r²SCAN+rVV10 on a slab, with HSE06 for the band edges that are marked so", "program": "dft", "known_error": "In our tests on ten faces, ionisation energies were on average 0.4 eV off in HSE06 and 0.8 in r²SCAN, and up to 1.1 and 1.7 too low (MgO), and seven faces' affinities 0.3 and 0.4 eV off on average, and up to 0.9 and 1.2; the surface energy is untested."}, "notes": ["The band edges are the crystal's own, and leave out the face's states in the gap.", "Layers, chains or molecules can stay where the learned potential left them, with forces under the limit, so the outer atoms' moves are unsure.", "The cut isn't flat, but goes round some atoms.", "The cut breaks only hydrogen bonds, 3.1 H···O (1.57 Å) per nm², for the two new faces together.", "The slab is bare and stoichiometric. A learned potential (PET-OMat) chose its cut and starting positions, from which r²SCAN+rVV10 relaxed it, with its middle held. A reconstruction may have been missed.", "The remaining notes are on the crystal's structure and ground state.", "The gap in r²SCAN+rVV10 is typically 20 to 30% too narrow, by our tests."], "caution": "Some of these results are doubtful; see the notes after them.", "values": {"surface_energy_J_per_m2": 0.27, "ionisation_energy_eV": 6.53, "electron_affinity_eV": 0.0, "ionisation_energy_hse06_eV": 7.36, "electron_affinity_hse06_eV": -0.45, "filled_surface_states_above_valence_top_eV": 0.16, "tensile_surface_stress_averaged_over_directions_N_per_m": 0.1, "outer_atoms_move_out_from_slab_middle_A": {"H": -0.03}}, "structure": {"cell": {"a": 6.754, "b": 9.06, "c": 9.445, "beta": 92.67}, "sites": [["C", "4e", 0.2064, 0.1433, 0.7468], ["C", "4e", 0.273, 0.1118, 0.355], ["H", "2a", 0, 0, 0], ["H", "2b", 0.5, 0, 0], ["H", "4e", 0.0499, 0.1484, 0.7689], ["H", "4e", 0.1216, 0.1115, 0.3903], ["H", "4e", 0.1907, 0.157, 0.1472], ["H", "4e", 0.2269, 0.079, 0.6513], ["H", "4e", 0.2607, 0.7048, 0.1865], ["H", "4e", 0.29, 0.0939, 0.8355], ["H", "4e", 0.3194, 0.0002, 0.3294], ["H", "4e", 0.3737, 0.1584, 0.4365], ["H", "4e", 0.4252, 0.2091, 0.1929], ["P", "4e", 0.2449, 0.6803, 0.4806], ["O", "4e", 0.0328, 0.6193, 0.4524], ["O", "4e", 0.231, 0.6827, 0.0829], ["O", "4e", 0.3313, 0.7336, 0.3448], ["O", "4e", 0.3716, 0.5623, 0.5593], ["N", "4e", 0.2801, 0.2048, 0.2262]], "relaxed_in": "r²SCAN+rVV10", "starting_structure": "a calculated one from the Materials Project", "slab": {"atoms": 216, "thickness_A": 27.2, "surface_cell": {"a": 6.75, "b": 9.44, "gamma": 87.3}}}, "ground_state": {"method": "r²SCAN+rVV10", "program": "dft", "energy_above_hull_meV_per_atom": 60, "magnetic_order": "none"}, "notes_on_the_results": {"notes": ["The slab's lowest empty level lies 0.7 eV below the crystal's conduction band. It isn't counted as a state of the face, since it is bound by under 0.7 eV, if at all, and so probably spreads into the vacuum.", "The gap is wider than any in our tests, so the band edges may be off by more than in those."]}, "run_times": {"this_property": ["The learned potential PET-OMat, first guess at the structure, which DFT may not use (72 atoms): 19 s on 4 vCPUs (Intel Xeon).", "The learned potential PET-OMat, screening and relaxations of candidate slabs, 6 runs: from 10 s (at most 128 atoms) to 26 min (at most 200 atoms, 6 faces) on 16 vCPUs, summing to 45 min.", "r²SCAN+rVV10 relaxation in a fixed cell, 6 runs (6 k-points, cell with vacuum): from 37 s (144 atoms, 9 steps) to 2.4 min (216 atoms, 16 steps) on 16 vCPUs (AMD EPYC), summing to 6.7 min.", "r²SCAN+rVV10 single point, 12 runs: from 6 s (72 atoms, 3×3×3 k-mesh) to 47 s (216 atoms, 9 k-points, cell with vacuum) on 16 vCPUs, summing to 4.6 min.", "r²SCAN+rVV10 single point with band energies, 5 runs: from 6 s (72 atoms, 12 k-points, bands at 1 k-point) to 82 s (216 atoms, 6 k-points, bands at 17 k-points, cell with vacuum) on 16 vCPUs, summing to 4.1 min.", "HSE06 single point with band energies (72 atoms, 12 k-points, bands at 1 k-point): 20 s on 16 vCPUs (AMD EPYC).", "HSE06 single point, 3 runs (144 atoms, cell with vacuum): from 36 s (2 k-points) to 3.4 min (4 k-points) on 16 vCPUs, summing to 4.9 min.", "Together these used 18 vCPU-hours.", "These runs were for 3 cuts of its faces together."]}}